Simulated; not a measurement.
{"formula": "BiMgO3", "space_group": "Pnma", "property": "Seebeck coefficient against doping and temperature", "of": {"carriers": "electrons"}, "method": {"name": "Boltzmann equation at a constant relaxation time, on r²SCAN's bands with spin–orbit coupling", "program": "The DFT code and BoltzTraP2 26.3.1", "known_error": "In our tests on six undoped semimetals at 300 K, it had the wrong sign in four, and missed the measured coefficients by 9 to 177 μV/K. In later tests with the DFT code on ScAs and WSi₂, whose bands overlap by over 1 eV, it had the right signs, and missed their small coefficients by up to 7 μV/K. Our only test on a doped crystal whose bands overlap by over 0.1 eV in r²SCAN was Cu₃SbSe₄, which is really a semiconductor, and there it missed measured coefficients by up to 340 μV/K."}, "notes": ["BoltzTraP2 interpolated the bands from 755 k-points that symmetry leaves distinct, and misses further points near the edges by about 3 meV.", "Each mass is that of one parabolic band with as many electrons and the same conductivity or Seebeck coefficient. Those are of the electrons alone, and count the undoped crystal's own among them.", "The values without an axis are for grains of all orientations side by side.", "While one sign of carrier conducts, the coefficient depends on how the relaxation time changes with energy, and not on its length. The second set of values has scattering in proportion to the density of states, which in doped crystals missed measurements by more, nearly always falling short, and sometimes had the wrong sign. Among undoped semimetals it had the measured sign in CoSi, NbP, NbAs, TaAs and ScAs, but on r²SCAN's bands not in Fe₂VAl.", "Doping only moves the Fermi level in the static crystal's bands, which is crude at 10²¹ per cm³. Phonon drag and polarons are left out, and whether the crystal can be so doped or so heated isn't calculated."], "caution": "Some of these results are doubtful; see the notes after them.", "structure": {"cell": {"a": 5.641, "b": 7.894, "c": 5.34}, "sites": [["Bi", "4c", 0.0555, 0.25, 0.4777], ["Mg", "4a", 0, 0, 0], ["O", "4c", 0.4328, 0.25, 0.6412], ["O", "8d", 0.1881, 0.5689, 0.6846]], "relaxed_in": "r²SCAN", "starting_structure": "a calculated one from the Open Quantum Materials Database"}, "values": {"net_doping_per_cm3": [1e+18, 1e+19, 1e+20, 1e+21], "seebeck_coefficient_microvolt_per_K": {"300 K": [1, 0, -6, -41], "600 K": [0, -1, -3, -21], "900 K": [1, 1, 1, -6]}, "seebeck_coefficient_with_scattering_by_density_of_states_microvolt_per_K": {"300 K": [11, 10, 10, 1], "600 K": [10, 10, 10, 9], "900 K": [11, 11, 11, 13]}, "seebeck_coefficient_by_axis_microvolt_per_K": {"a": {"300 K": [12, 12, 6, -33], "600 K": [11, 11, 10, -6], "900 K": [10, 10, 10, 7]}, "b": {"300 K": [4, 3, 0, -24], "600 K": [7, 7, 5, -10], "900 K": [14, 14, 13, 6]}, "c": {"300 K": [-93, -93, -100, -98], "600 K": [-80, -81, -84, -96], "900 K": [-56, -56, -58, -70]}}, "conductivity_over_relaxation_time_1e18_per_ohm_m_s": {"300 K": [38, 38, 39, 47], "600 K": [49, 49, 49, 52], "900 K": [54, 54, 54, 55]}, "conductivity_over_relaxation_time_by_axis_1e18_per_ohm_m_s": {"a": {"300 K": [76, 76, 76, 87], "600 K": [96, 96, 95, 96], "900 K": [100, 100, 100, 100]}, "b": {"300 K": [29, 29, 29, 32], "600 K": [34, 34, 34, 35], "900 K": [38, 38, 38, 37]}, "c": {"300 K": [10, 10, 11, 22], "600 K": [18, 18, 18, 24], "900 K": [23, 23, 24, 27]}}, "undoped_seebeck_coefficient_microvolt_per_K": {"300 K": 1, "600 K": 0, "900 K": 1}, "undoped_seebeck_coefficient_with_scattering_by_density_of_states_microvolt_per_K": {"300 K": 11, "600 K": 10, "900 K": 11}, "undoped_seebeck_coefficient_by_axis_microvolt_per_K": {"a": {"300 K": 12, "600 K": 11, "900 K": 10}, "b": {"300 K": 4, "600 K": 7, "900 K": 14}, "c": {"300 K": -92, "600 K": -80, "900 K": -56}}, "undoped_conductivity_over_relaxation_time_1e18_per_ohm_m_s": {"300 K": 38, "600 K": 49, "900 K": 54}, "undoped_conductivity_over_relaxation_time_by_axis_1e18_per_ohm_m_s": {"a": {"300 K": 76, "600 K": 96, "900 K": 100}, "b": {"300 K": 29, "600 K": 34, "900 K": 38}, "c": {"300 K": 10, "600 K": 18, "900 K": 23}}, "undoped_carriers_of_each_sign_per_cm3": {"300 K": 3.5e+20, "600 K": 7.5e+20, "900 K": 1.2e+21}, "fermi_level_above_the_conduction_band_bottom_eV": {"300 K": [0.08, 0.08, 0.09, 0.13], "600 K": [0.08, 0.08, 0.08, 0.12], "900 K": [0.07, 0.07, 0.08, 0.12]}, "conductivity_mass_in_electron_masses": {"300 K": [0.47, 0.47, 0.5, 0.72], "600 K": [0.85, 0.85, 0.86, 1.0], "900 K": [1.3, 1.3, 1.3, 1.5]}, "seebeck_mass_in_electron_masses": {"300 K": [2.1, 2.1, 2.2, 2.6], "600 K": [2.3, 2.3, 2.3, 2.2], "900 K": [2.0, 2.0, 2.0, 1.9]}, "highest_power_factor_over_relaxation_time_1e10_W_per_m_K2_s": {"300 K": 8.0, "600 K": 2.3, "900 K": 0.2}, "doping_at_that_power_factor_per_cm3": {"300 K": 1e+21, "600 K": 1e+21, "900 K": 1e+21}, "seebeck_coefficient_at_that_power_factor_microvolt_per_K": {"300 K": -41, "600 K": -21, "900 K": -6}, "overlap_of_these_bands_eV": 0.14}, "ground_state": {"method": "r²SCAN", "program": "dft", "energy_above_hull_meV_per_atom": 86, "magnetic_order": "none"}, "notes_on_the_results": {"notes": ["The undoped crystal's own electrons and holes change the coefficient by 10 μV/K or more up to 10²¹ per cm³ at 300 K, up to 10²¹ at 600 K and up to 10²¹ at 900 K, and the second set's often at heavier doping and lower temperature too. Those values, of which some even have their sign reversed, hang on the overlap, and on giving electrons and holes the same relaxation time. r²SCAN can close a real gap. HSE06 gives these bands no gap.", "The bands have an overlap of 0.14 eV, against an overlap of 0.16 eV without spin–orbit coupling. A narrow gap or an overlap can change much with the method, and these results with it.", "Within 0.3 eV of their bottom, the conduction bands have minima at the zone-boundary point k = (0.5, 0.5, 0) (one valley, shared by 2 bands) and at a point near k = (0, 0, 0.4) (2 valleys, 0.06 eV higher). Here k is in the reciprocal axes of the conventional cell. Valleys with a barrier of under 15 meV between them count as one.", "If the real crystal has a gap, even HSE06 may leave it too narrow or closed, since the structure was relaxed without one, which can move the bonds that set it.", "The undoped values hang on the overlap, and the coefficient above all on the assumption that electrons and holes have the same relaxation time.", "The highest power factor is sought among the dopings of 10¹⁷ to 10²¹ per cm³ that give the coefficient the carriers' own sign, and leave the Fermi level within 0.5 eV of the overlap. At 300, 600 and 900 K it is still rising at one of those limits. At 300, 600 and 900 K its coefficient is under 100 μV/K in size, so the carriers' own conduction of heat would leave a poor thermoelectric.", "The remaining notes are on the crystal's structure and ground state.", "By the formula's charges, its Bi has a partly filled s shell, so in the real crystal those ions may split into two valences and open a gap. In our tests BaBiO₃, SrBiO₃ and BiO₂ were metals with one Bi site, but had gaps in lower forms with two."]}, "run_times": {"this_property": ["r²SCAN+SOC single point with band energies, 6 runs (20 atoms, 240 k-points): from 53 s (bands at 42 k-points) to 2.7 min (bands at 228 k-points) on 16 vCPUs, summing to 12 min.", "BoltzTraP2, band interpolation and Boltzmann transport (20 atoms, 4 bands, 755 irreducible k-points): 14 s on 4 vCPUs (AMD EPYC).", "BoltzTraP2, band interpolation and search for valleys (20 atoms, 4 bands, 755 irreducible k-points): 13 s on 4 vCPUs (AMD EPYC).", "Together these used 3.1 vCPU-hours."]}}